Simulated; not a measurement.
{"property": "capture of carriers at a defect's level", "host": "β-Si₃N₄", "formula": "Si3N4", "space_group": "P6_3/m", "defect": "an interstitial Fe", "symbol": "Fe_i", "level": "(+1/0)", "series": ["Capture at the levels of Fe_i in β-Si₃N₄", "Capture at the (+1/0) level of Fe_i in β-Si₃N₄, alone and with a neighbouring defect", "Capture at the (+1/0) level of interstitials in β-Si₃N₄", "Capture at the (+1/0) level of interstitial Fe, in several hosts"], "method": "Every value is calculated by DFT, and not measured, in our plane-wave PAW DFT code. Each is under its method's name: the screened hybrid HSE06; DD-r²SCAN, which is r²SCAN with a share of 1/ε∞ = 0.248 of unscreened exact exchange; the middle-range hybrid HISS; or plain r²SCAN, whose gap is too narrow. The cell has 168 sites, on r²SCAN's lattice, with one mean-value k-point and smooth cutoffs centred on 480 eV (HSE06 and HISS) and 510 eV (DD-r²SCAN and r²SCAN). Each charge's start came from a search of many sites, shapes and spins in r²SCAN and HSE06. HSE06 relaxed those starts. To find two states that a downhill path joins, one charge's structure is then given the other charge and relaxed. Each method relaxed both states at those spins, and followed each along the line through the minima, with closed shells kept unpolarised. Lower electronic states were searched for at both minima's structures, and not at the other points. The points take a looser SCF tolerance than the default, which moved a test's energy by under 0.2 meV. Where the carrier leaves its orbital on the defect, the difference of the two curves is extended as a straight line. Levels have Kumagai and Oba's correction (Phys. Rev. B 89, 195205), and count from that method's own band edges. The ions beyond the cell are added, as a second vibration that a point charge displaces, to the relaxation energies, Huang–Rhys factors, light, barriers and cross-sections. Cross-sections follow Alkauskas, Yan and Van de Walle (Phys. Rev. B 90, 075202), on each method's anharmonic curves. All take HSE06's electron–phonon coupling with the bands within 26 meV of the edge, uncorrected for the cell's charge, and a point charge's Sommerfeld factor at HSE06's harmonic mean mass. That analysis is by our own code. There is no spin–orbit coupling, dispersion term, vibrational entropy or narrowing of the gap by vibrations.", "lab_check": {"result": "This kind missed most of the marks that were set before it was compared with measurements. Only its levels passed. The figures are HSE06's, mostly for Si, Ge and GaN, and no gate oxide or silicon nitride was checked.", "levels": "Passed in HSE06 and DD-r²SCAN, and missed in the other two. 55 of 57 were found, and missed by 0.13 eV on average (10% of the gap), and by up to 0.67. DD-r²SCAN's missed by 0.13, HISS's by 0.18 and r²SCAN's by 0.28. Differences within a host missed by 0.14 eV, which is 90% of their mean size, though those over 0.2 eV had the right sign in 93% of pairs. The only three in oxides (Ga₂O₃ and ZnO) were all about 0.4 eV too shallow (34 to 71% of their depth). HSE06's gaps of GaN and AlN are 8% too narrow, and the other hybrids' 5 to 16% too wide. Oxides' gaps may be further off.", "relaxation_energies": "Missed. 20 were too large by 0.17 eV on average (53% of the measured mean), as an offset and not a factor, and the other hybrids' were larger still. In GaN about 0.07 eV of that comes from how the measured ones are defined. Changes within a host were good to 28%, and those over 0.1 eV had the right sign in 96% of pairs. Ten phonon energies were 37% too low, largely as they leave out the ions beyond the cell.", "light": "Missed. All 16 energies were too low, by 0.45 eV on average (17%; DD-r²SCAN's missed by 12% and HISS's by 11%) and by up to 1.3 in ZnO, though changes over 0.2 eV within a host all had the right sign. Ten widths in GaN were within 11% on average, but their order was unreliable.", "cross_sections": "Missed badly. 30 of 44 got a value. The 16 that release under three times their relaxation energy were off by a median factor of 10, and by up to 10⁵. The other 14 were off by a median factor of about 6,000, and by up to 10¹⁰ or more, nearly all too low, as were all 7 at attractive centres.", "barriers": "Missed. The cross-sections' own had a value for only 11, which missed by 0.02 eV on average, or as much as their size. Of the 16 classical barriers on the curves, 8 were under 0.1 eV, and the rest were 0.12 to 2.3 eV. So a high barrier or a small cross-section here doesn't show that the real capture is slow."}, "known_error": "A random sample, of 69 levels of 25 defects, was repeated in HSE06 in a cell about twice as large, at one k-point. In gaps over 2 eV the levels moved by 0.3% of the gap on average, the relaxation energies by 1.5% of their mean and the barriers by 5% of theirs. In narrower gaps those were 1.3%, 7% and 27%, the last mostly in a few cases. Cross-sections typically moved under twofold, but at worst by over 10⁵ (in Ge). By the later, fuller set of those repeats, about one in nine distances between the minima, and one in seven Huang–Rhys factors, moved by 10% or more. Searching 26 crossings in all coordinates changed their barriers by about 20% of their mean, and lowered 5 by over 0.1 eV. In a small cell, VASP's HSE06 repeated 172 sums of the two relaxation energies to 0.3% of their mean in the wider gaps, and to 0.5% in the narrower. In one more it ended in another electronic state, and was 55% higher. A barrier that rests on an extended curve is rough. Searching 47 defects again, with three times the random moves, found a state that was over 0.1 eV lower at 5 of their 154 stable charges (3%), all in oxides.", "definitions": "Q is the mass-weighted distance along the straight line from the higher charge's minimum (x = 0) to the lower's (x = 1). A charge's relaxation energy is its energy at the other's structure above its own minimum. Its phonon energy is from the cell's curvature along Q about that minimum, and its Huang–Rhys factor counts the phonons in its relaxation. A barrier on the curves is the least classical energy at which the two states meet, with the carrier at its band's edge. Tunnelling or a crossing off the line can make a real activation energy far lower, and a repulsive centre's field adds to it. Marcus's is (released − λ)²/4λ, for the mean relaxation energy λ, where the two are within twofold. A capture is inverted if it releases more than the final charge's relaxation energy. Light's energies are vertical ones, between the level and that band's edge. They're given where they lie in the gap and both charges keep the carrier on the defect, and don't show that it glows. A width is at half height, for a Gaussian. It takes one vibration along the line for all those in the cell, and so is narrower than they would give wherever soft and stiff ones both take part. A cross-section is for direct capture by many phonons alone, into one final structure, and is the coefficient over √(3kT/m), with the density-of-states mass. It leaves out capture through excited or hydrogen-like states, other vibrations, Auger capture and light, so a real one can be far larger. The carrier is taken to be in its band, though many oxides trap holes by themselves. A host's atom between the sites, with an empty site beside it, has sometimes just swung aside by about 1 Å, with its bonds whole. A small v is a vacancy.", "band_gap_eV": {"HSE06": 5.77, "DD-r²SCAN": 6.95, "HISS": 6.62, "r²SCAN": 4.99}, "level_above_valence_band_eV": {"HSE06": 4.7, "DD-r²SCAN": 5.52, "HISS": 5.52, "r²SCAN": 3.63}, "distance_between_the_minima_u½Å": {"HSE06": 0.71, "DD-r²SCAN": 0.7, "HISS": 0.7, "r²SCAN": 0.7}, "longest_move_of_an_atom_Å": {"HSE06": 0.04, "DD-r²SCAN": 0.05, "HISS": 0.04, "r²SCAN": 0.04}, "part_of_each_relaxation_energy_from_ions_beyond_the_cell_eV": 0.21, "states": [{"charge": 1, "net_spin_μB": 3, "structure_in_HSE06": "One Fe lies between the sites, with 6 N at 2.44 Å and 6 Si at 2.80 Å. Only an atom's twelve nearest neighbours are counted, and others may be as near as the last.", "relaxation_energy_eV": {"HSE06": 0.54, "DD-r²SCAN": 0.56, "HISS": 0.57, "r²SCAN": 0.51}, "phonon_energy_meV": {"HSE06": 74, "DD-r²SCAN": 78, "HISS": 79, "r²SCAN": 73}, "Huang_Rhys_factor": {"HSE06": 6.1, "DD-r²SCAN": 6.1, "HISS": 6.2, "r²SCAN": 5.8}}, {"charge": 0, "net_spin_μB": 2, "structure_in_HSE06": "One Fe lies between the sites, with 6 N at 2.48 Å and 6 Si at 2.77 Å. Only an atom's twelve nearest neighbours are counted, and others may be as near as the last.", "relaxation_energy_eV": {"HSE06": 0.51, "DD-r²SCAN": 0.53, "HISS": 0.55, "r²SCAN": 0.48}, "phonon_energy_meV": {"HSE06": 71, "DD-r²SCAN": 75, "HISS": 76, "r²SCAN": 69}, "Huang_Rhys_factor": {"HSE06": 5.9, "DD-r²SCAN": 6.0, "HISS": 6.0, "r²SCAN": 5.6}}], "electron_capture": {"reaction": "Fe_i(+1) + e⁻ → Fe_i(0)", "centre": "attractive", "energy_released_eV": {"HSE06": 1.07, "DD-r²SCAN": 1.44, "HISS": 1.11, "r²SCAN": 1.36}, "Marcus's_barrier_eV": {"HSE06": 0.14, "DD-r²SCAN": 0.36, "HISS": 0.13, "r²SCAN": 0.37}, "emitted_light_eV": {"HSE06": 0.56, "DD-r²SCAN": 0.9, "HISS": 0.56, "r²SCAN": 0.88}, "its_width_at_0_K_eV": {"DD-r²SCAN": 0.53, "r²SCAN": 0.5}, "absorbed_light_that_frees_the_carrier_eV": {"HSE06": 1.61, "DD-r²SCAN": 2.0, "HISS": 1.68, "r²SCAN": 1.87}, "doubts_on_the_cross_section": "The coupling along the line is very weak, as it is where symmetry forbids it, so other vibrations, or a band just past the edge, may carry the capture. An attractive centre often captures much faster through its hydrogen-like states.", "direct_multiphonon_cross_section_at_300_K_cm²": {"HSE06": 6.3e-19, "DD-r²SCAN": 3.8e-20, "HISS": 6.9e-19, "r²SCAN": 3.4e-20}, "its_range_among_the_hybrids_in_decades": 1.3, "in_HSE06": {"coupling_eV_per_u½Å": 0.0006, "coupling_taken_at": "Fe_i(0)", "Sommerfeld_factor_at_300_K": 14.0, "coefficient_at_300_K_cm³_per_s": 8.7e-12, "cross_section_cm²": {"150 K": 1.1e-18, "450 K": 5.1e-19}, "its_activation_energy_near_300_K_eV": -0.02}}, "hole_capture": {"reaction": "Fe_i(0) + h⁺ → Fe_i(+1)", "centre": "neutral", "energy_released_eV": {"HSE06": 4.7, "DD-r²SCAN": 5.52, "HISS": 5.52, "r²SCAN": 3.63}, "barrier_on_the_curves_eV": {"HSE06": "over 2.5", "DD-r²SCAN": "over 2.5", "HISS": "over 2.5", "r²SCAN": "over 2.5"}, "Marcus's_barrier_eV": {"HSE06": "over 2.5", "DD-r²SCAN": "over 2.5", "HISS": "over 2.5", "r²SCAN": "over 2.5"}, "emitted_light_eV": {"HSE06": 4.16, "DD-r²SCAN": 4.95, "HISS": 4.95, "r²SCAN": 3.11}, "its_width_at_0_K_eV": {"HSE06": 0.54, "DD-r²SCAN": 0.55, "HISS": 0.56, "r²SCAN": 0.53}, "absorbed_light_that_frees_the_carrier_eV": {"HSE06": 5.21, "DD-r²SCAN": 6.05, "HISS": 6.07, "r²SCAN": 4.11}, "doubts_on_the_cross_section": "In HSE06 the capture releases over three times its relaxation energy, where one vibration gives far too little, and other routes usually take over.", "direct_multiphonon_cross_section_at_300_K_cm²": {"HSE06": "under 1e-24", "DD-r²SCAN": "under 1e-24", "HISS": "under 1e-24", "r²SCAN": "under 1e-24"}, "in_HSE06": {"coupling_eV_per_u½Å": 0.015, "coupling_taken_at": "Fe_i(+1)", "Sommerfeld_factor_at_300_K": 1.0}}, "agreement_between_methods": {"the_level_lies": {"in the gap's upper half": "HSE06, DD-r²SCAN, HISS and r²SCAN"}, "the_lower_barrier_on_the_curves_is": {"the electron's": "HSE06, DD-r²SCAN, HISS and r²SCAN"}, "the_electron's_capture_is": {"inverted": "HSE06, DD-r²SCAN, HISS and r²SCAN"}, "the_hole's_capture_is": {"inverted": "HSE06, DD-r²SCAN, HISS and r²SCAN"}, "range_of_λ_among_the_hybrids_as_percent_of_its_mean": 6}, "atoms_in_HSE06": {"orbital_that_takes_the_carrier": "By Löwdin's projections at x = 0.5 and one k-point, which can make like atoms differ, it has 89% on Fe1 (mostly d), and 1% on the half of the atoms that is furthest from the defect.", "bonds_and_near_distances_that_change_most_Å_from_+1_to_0": ["N4–Fe1 2.438 → 2.477", "N3–Fe1 2.438 → 2.476", "N5–Fe1 2.438 → 2.476", "N1–Fe1 2.438 → 2.476", "N6–Fe1 2.438 → 2.476", "N2–Fe1 2.438 → 2.476"], "columns": "atom | place at x = 0, in Å from the defect's middle | move to x = 1, in Å | moments at x = 0 and 1, in μB | Bader charges likewise", "nearest_atoms": ["Fe1 | 0.00 0.00 0.00 | 0.00 0.00 0.00 | 2.85 2.21 | 0.79 0.31", "N1 | 0.98 -2.11 0.73 | 0.01 -0.04 0.01 | 0.02 0.01 | -2.38 -2.41", "N2 | -1.34 -1.90 -0.73 | -0.02 -0.03 -0.01 | 0.02 0.01 | -2.38 -2.41", "N3 | 1.34 1.91 0.73 | 0.02 0.03 0.01 | 0.02 0.01 | -2.38 -2.41", "N4 | -2.32 0.20 0.73 | -0.04 0.01 0.01 | 0.02 0.01 | -2.38 -2.41", "N5 | -0.98 2.11 -0.73 | -0.01 0.04 -0.01 | 0.02 0.01 | -2.38 -2.41", "N6 | 2.32 -0.20 -0.73 | 0.04 -0.01 -0.01 | 0.02 0.01 | -2.38 -2.41"]}, "curves_in_HSE06": {"columns": "x | Q in u½Å | the cell's energy in eV above its own minimum, of Fe_i(+1) | of Fe_i(0). Brackets mark a point that the curve leaves out, as one charge's electrons are changing their state there or before it, and a dash one that wasn't obtained.", "points": ["-2.78 | -1.98 | 2.599 | –", "-2.04 | -1.45 | 1.400 | (2.460)", "-1.34 | -0.95 | 0.601 | 1.643", "-0.65 | -0.46 | 0.141 | 0.822", "0.00 | 0.00 | 0.000 | 0.304", "0.25 | 0.18 | 0.021 | 0.171", "0.50 | 0.36 | 0.083 | 0.076", "0.75 | 0.53 | 0.187 | 0.019", "1.00 | 0.71 | 0.332 | 0.000", "1.68 | 1.19 | 0.928 | 0.140", "2.40 | 1.71 | 1.887 | 0.600", "3.14 | 2.24 | 3.202 | 1.399", "3.92 | 2.79 | 4.941 | 2.597"]}, "host_crystal": {"primitive_cell_Å": ["0.0000 0.0000 -2.9061", "3.8027 -6.5865 0.0000", "-7.6055 0.0000 0.0000"], "supercell_matrix": [[0, 2, 1], [0, 1, -1], [-4, -1, 0]], "nearest_image_Å": 13.2, "means_over_directions_in_r²SCAN": {"optical_permittivity": 4.02, "static_permittivity": 7.75, "mean_longitudinal_optical_phonon_meV": 130}, "masses_of_one_band_and_valley_in_HSE06": {"electron": {"density_of_states": 0.71, "harmonic_mean": 0.47}, "hole": {"density_of_states": 1.0, "harmonic_mean": 0.96}}}, "run_times": ["HSE06 relaxation and search for lower electronic states in our DFT code, 3 runs (169 atoms): 22 to 28 s each on one H100.", "HSE06 in our DFT code: both charges' relaxations, the points of both curves, and the searches for lower electronic states (169 atoms): 170 s on one H100.", "HSE06 relaxation of the perfect supercell, and band edges in the primitive cell, in our DFT code (168 atoms): 27 s on one H200.", "HSE06 electron–phonon couplings with the band edges in our DFT code (169 atoms): 145 s on one H100.", "DD-r²SCAN in our DFT code: both charges' relaxations, the points of both curves, and the searches for lower electronic states (169 atoms): 242 s on one H100.", "DD-r²SCAN relaxation of the perfect supercell, and band edges in the primitive cell, in our DFT code (168 atoms): 17 s on one H200.", "HISS in our DFT code: both charges' relaxations, the points of both curves, and the searches for lower electronic states (169 atoms): 238 s on one H100.", "HISS relaxation of the perfect supercell, and band edges in the primitive cell, in our DFT code (168 atoms): 37 s on one H200.", "r²SCAN in our DFT code: both charges' relaxations, the points of both curves, and the searches for lower electronic states (169 atoms): 905 s on 32 vCPUs (Intel Xeon).", "r²SCAN relaxation of the perfect supercell, and band edges in the primitive cell, in our DFT code (168 atoms): 12 s on 32 vCPUs (AMD EPYC)."]}